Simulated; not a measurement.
{"formula": "Ag7BiSe6", "space_group": "R3", "property": "plasma frequency and Fermi velocity", "method": {"name": "r²SCAN", "program": "The DFT code and BoltzTraP2 26.3.1", "known_error": "In our tests on 28 metals, its plasma frequencies missed the measured ones by 13% in the median and were mostly too high, most of all in the magnets Fe and FeSn, at 1.7 and 2.6 times the measured."}, "notes": ["BoltzTraP2 interpolated the bands from 918 irreducible k-points. The sums over the Fermi surface are at 300 K, without spin–orbit coupling. The plasma frequency is Drude's, unscreened. All electrons are taken to have one mean free path λ, which isn't calculated. Correlations that make electrons heavier are left out."], "structure": {"cell": {"a": 7.359, "c": 21.269}, "sites": [["Ag", "3a", 0, 0, 0], ["Ag", "9b", -0.007, 0.3435, 0.4482], ["Ag", "9b", 0.0984, 0.6759, 0.2008], ["Bi", "3a", 0, 0, 0.3179], ["Se", "9b", 0.0081, 0.6642, 0.0658], ["Se", "9b", 0.019, 0.4019, 0.5754]], "relaxed_in": "r²SCAN", "starting_structure": "a calculated one from the Alexandria database"}, "values": {"plasma_frequency_eV": 1.58, "rms_fermi_velocity_1e5_m_per_s": 1.86, "resistivity_times_mean_free_path_1e-16_ohm_m2": 39.4, "lowest_plasma_frequency_eV": 1.27, "highest_plasma_frequency_eV": 1.72, "resistivity_times_mean_free_path_along_best_axis_1e-16_ohm_m2": 34.5, "resistivity_times_mean_free_path_along_worst_axis_1e-16_ohm_m2": 54.7}, "ground_state": {"method": "r²SCAN", "program": "dft", "energy_above_hull_meV_per_atom": 88, "magnetic_order": "none"}, "notes_on_the_results": {"notes": ["The plasma frequency is 1.72 eV in the ab plane and 1.27 along c, with a root mean square of 1.58. On their own k-mesh, these sums have 0.66 states per eV and atom at the Fermi level.", "The resistivity times λ is 34.5 × 10⁻¹⁶ Ω m² in the ab plane and 54.7 along c, with a harmonic mean of 39.4.", "The remaining notes are on the crystal's structure and ground state.", "The ground state's Fermi level lies about 0.3 eV below a gap of about 1.0 eV, with 2 holes between them for every 14 atoms."]}, "run_times": {"this_property": ["r²SCAN single point with band energies, 8 runs (14 atoms, 162 k-points): from 17 s (bands at 43 k-points) to 93 s (bands at 320 k-points) on 16 vCPUs (AMD EPYC), summing to 9.2 min.", "BoltzTraP2, band interpolation and Boltzmann transport, 4 runs (14 atoms, 5 bands): from 3 s (43 irreducible k-points) to 6 s (918 irreducible k-points) on 4 vCPUs (AMD EPYC), summing to 15 s.", "Together these used 2.5 vCPU-hours."]}}